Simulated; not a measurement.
{"formula": "YVF6", "space_group": "Fm-3m", "property": "magnetic ordering temperature, exchange couplings and magnons", "method": {"name": "r²SCAN+U (U = 1 eV on V) fit to collinear orders' energies, with a classical Monte Carlo", "program": "The DFT code and UppASD 6.0.2", "known_error": "On oxides and fluorides with a U it was mostly too low, and came within a quarter of the measured ordering temperature for 7 of 9 in our first test but only 1 of 11 in a second, where it gave 0.1 to 2 times the measured one, and it was far too high for a ferromagnetic iodide."}, "notes": ["These values belong to the calculated collinear order, which may well not be the real one, and another order would have others.", "The couplings are from the energies of collinear orders, with the relaxed crystal held. 14 runs were made, in cells of up to 32 atoms. The k-meshes have 60 to 108 points.", "The model leaves out anisotropy, which can hold a collinear order against a small gain.", "The Curie–Weiss temperature is much rougher than an ordering temperature, and can have the wrong sign where couplings compete.", "A coupling's neighbours are the number of such pairs that an atom of its first site has, on average.", "With the same couplings, quantum spins S would have mean-field and Curie–Weiss temperatures (S + 1)/S times as large as these classical ones.", "With a U the couplings and magnons may still be too strong. Classical spins order too low, which can hide that in the temperature.", "The remaining notes are on the crystal's structure and ground state.", "In our tests on five chlorides and bromides, the gap in r²SCAN with a U was up to 1.5 eV too narrow. We have tested no fluoride, whose gap may be several eV too narrow.", "r²SCAN+U can choose the wrong magnetic order, or give one to a crystal that really has none."], "caution": "Some of these results are doubtful; see the notes after them.", "structure": {"cell": {"a": 8.222}, "sites": [["Y", "4a", 0, 0, 0], ["V", "4b", 0.5, 0.5, 0.5], ["F", "24e", 0.2641, 0, 0]], "relaxed_in": "r²SCAN+U (U = 1 eV on V)", "starting_structure": "a calculated one from the Open Quantum Materials Database"}, "values": {"curie_temperature_K": null, "mean_field_temperature_K": null, "curie_weiss_temperature_K": -1.6, "model_keeps_the_order": false, "magnon_bandwidth_meV": null, "mean_spins_with_what_they_induce_μB": {"V": 2.0}, "chief_couplings": [{"pair": "V–V", "distance_Å": 5.81, "neighbours": 6, "J_meV": -0.04}, {"pair": "V–V", "distance_Å": 5.81, "neighbours": 6, "J_meV": -0.01}, {"pair": "V–V", "distance_Å": 8.22, "neighbours": 6, "J_meV": -0.01}]}, "ground_state": {"method": "r²SCAN+U", "program": "dft", "energy_above_hull_meV_per_atom": 53, "magnetic_order": "ferromagnetic", "kind_of_order_is_decided_in_this_method": false}, "notes_on_the_results": {"notes": ["They are fitted to E = −Σ J e·e over pairs of unit vectors, so a positive J favours parallel spins. There are 3 couplings, out to 8.2 Å, which take in those of longer bonds. The fit misses the energies by 0.00 meV per spin, where those energies span 0.27 meV per spin. Its orbitals' filling has less symmetry than its atoms, so pairs that only the atoms' symmetry relates have couplings of their own, and the spins' order is given its best orientation to the orbitals. The model keeps that filling at every temperature. One of the orders lies 0.27 meV per spin below the calculated order.", "All of one atom's couplings add up to: V −0.41 meV.", "Cooled in UppASD, the model ends in a spiral with a period of about 8.8 Å, 0.27 meV per spin below this order. In that state the V–V pairs at 5.81 Å that are parallel in this order have a mean cosine of −0.17, and the V–V pairs at 8.22 Å that are parallel in this order have a mean cosine of −0.33.", "In a classical Monte Carlo (UppASD) the cooled state orders at 0.17 K, against 0.50 K in mean field. Since that state isn't the collinear order that was calculated, neither of its temperatures is given as a value.", "The remaining notes are on the crystal's structure and ground state.", "The magnetic order is undecided, since the lowest states are too close to rank with confidence.", "The gap depends on the order: in r²SCAN+U and on the same k-points, another state, with opposed spins and no net moment, has a gap that is 0.12 eV wider."]}, "run_times": {"this_property": ["r²SCAN+U single point, 14 runs (spin-polarised): from 11 s (16 atoms, 108 k-points) to 70 s (32 atoms, 72 k-points) on 16 vCPUs (Intel Xeon), summing to 6.8 min.", "UppASD, classical Heisenberg Monte Carlo temperature scan with the model's ground state (1 spin and 9 couplings per cell, supercells of some thousands of spins): 35 s on 16 vCPUs (AMD EPYC).", "Together these used 2.0 vCPU-hours."]}}